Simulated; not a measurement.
{"series": "The Al vacancy on Al3Y (D019)", "what_changes": "the face", "about": "These values are gathered from the members' own records, and the series may have further members that aren't given here. A pair of members is compared in the methods that have both. The methods disagree on it if two put it in opposite orders, each by more than any stated margin, and it's otherwise too close to tell if one is within that margin. Signs are counted likewise. A percentage is null where the mean size is within the margin. Agreement between methods doesn't show that they're right.", "quantities": [{"quantity": "its migration barrier in the easiest direction, in eV", "methods_and_checks": ["Plane-wave DFT, on the structures of each member's meta-GGA, which began from a learned potential's search. PBEsol and RPBE are single points. A migration barrier is the highest saddle of the lowest route found on which the defect advances without end, over the lowest form that has the same atoms, which needn't lie on that route. The faces are bare and relaxed, and are ideal cuts unless a note says otherwise. A plane's energy here is the mean of an ideal cut's two sides, so a single face of another plane can be lower. This method missed its lab check. The main method differed from 11 measured barriers of a metal's own adatom, on faces of Al, Cu, Ir, Rh and W, by 22% on average (9 too high), and gave no value for 1 more. Our limit for passing is 20%. Vacancies, formation energies and compounds' faces are unchecked."], "members": [{"member": "(0001)", "note": "Its cell has 60 sites. In r²SCAN the Al adatom on (0001) forms for under 0.15 eV, so in equilibrium this face wouldn't stay as it was cut.", "r²SCAN": 0.84, "PBEsol": 0.87, "RPBE": 0.76}, {"member": "(10-10)", "note": "Its cell has 64 sites.", "r²SCAN": 0.92, "PBEsol": 0.89, "RPBE": 0.82}, {"member": "(10-11)", "note": "Its cell has 72 sites. The search found other magnetic states, lower by up to 0.09 eV in r²SCAN. Their energies are used, but their structures weren't relaxed again. r²SCAN tends to overstate metals' magnetism. In r²SCAN the Al adatom on (10-11) forms for under 0.15 eV, so in equilibrium this face wouldn't stay as it was cut.", "r²SCAN": 1.55, "PBEsol": 1.53, "RPBE": 1.39}], "agreement": {"margin": 0.05, "all methods": {"on_each_member's_sign": {"agree": 3, "disagree": 0}, "on_each_pair's_order": {"agree": 2, "disagree": 0, "too_close_to_tell": 1}}, "PBEsol against r²SCAN": {"on_each_member's_sign": {"agree": 3, "disagree": 0}, "on_each_pair's_order": {"agree": 2, "disagree": 0, "too_close_to_tell": 1}, "mean_difference": -0.00667, "mean_absolute_difference_as_percent_of_the_mean_size": 2.4, "mean_absolute_difference_in_changes_between_members_as_percent_of_their_mean_size": 8.5}, "RPBE against r²SCAN": {"on_each_member's_sign": {"agree": 3, "disagree": 0}, "on_each_pair's_order": {"agree": 3, "disagree": 0}, "mean_difference": -0.113, "mean_absolute_difference_as_percent_of_the_mean_size": 10.3, "mean_absolute_difference_in_changes_between_members_as_percent_of_their_mean_size": 11.3}}}, {"quantity": "its activation energy in the easiest direction, with its effective formation from the bulk at the exact composition, in eV", "methods_and_checks": ["Plane-wave DFT, on the structures of each member's meta-GGA, which began from a learned potential's search. PBEsol and RPBE are single points. A migration barrier is the highest saddle of the lowest route found on which the defect advances without end, over the lowest form that has the same atoms, which needn't lie on that route. The faces are bare and relaxed, and are ideal cuts unless a note says otherwise. A plane's energy here is the mean of an ideal cut's two sides, so a single face of another plane can be lower. This method missed its lab check. The main method differed from 11 measured barriers of a metal's own adatom, on faces of Al, Cu, Ir, Rh and W, by 22% on average (9 too high), and gave no value for 1 more. Our limit for passing is 20%. Vacancies, formation energies and compounds' faces are unchecked."], "members": [{"member": "(0001)", "note": "Its cell has 60 sites. In r²SCAN the Al adatom on (0001) forms for under 0.15 eV, so in equilibrium this face wouldn't stay as it was cut.", "r²SCAN": 1.2, "PBEsol": 1.43, "RPBE": 1.18}, {"member": "(10-10)", "note": "Its cell has 64 sites.", "r²SCAN": 2.17, "PBEsol": 1.99, "RPBE": 1.89}, {"member": "(10-11)", "note": "Its cell has 72 sites. The search found other magnetic states, lower by up to 0.09 eV in r²SCAN. Their energies are used, but their structures weren't relaxed again. r²SCAN tends to overstate metals' magnetism. In r²SCAN the Al adatom on (10-11) forms for under 0.15 eV, so in equilibrium this face wouldn't stay as it was cut.", "r²SCAN": 1.8, "PBEsol": 1.76, "RPBE": 1.6}], "agreement": {"margin": 0.05, "all methods": {"on_each_member's_sign": {"agree": 3, "disagree": 0}, "on_each_pair's_order": {"agree": 3, "disagree": 0}}, "PBEsol against r²SCAN": {"on_each_member's_sign": {"agree": 3, "disagree": 0}, "on_each_pair's_order": {"agree": 3, "disagree": 0}, "mean_difference": 0.00333, "mean_absolute_difference_as_percent_of_the_mean_size": 8.7, "mean_absolute_difference_in_changes_between_members_as_percent_of_their_mean_size": 42.3}, "RPBE against r²SCAN": {"on_each_member's_sign": {"agree": 3, "disagree": 0}, "on_each_pair's_order": {"agree": 3, "disagree": 0}, "mean_difference": -0.167, "mean_absolute_difference_as_percent_of_the_mean_size": 9.7, "mean_absolute_difference_in_changes_between_members_as_percent_of_their_mean_size": 26.8}}}]}